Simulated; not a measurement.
{"formula": "ZrRh", "space_group": "Pnma", "property": "surface energy and work function", "of": {"face": "(2 1 0)", "termination": "Rh, with Zr at 0.14 Å beneath it as cut"}, "method": {"name": "r²SCAN on a slab", "program": "dft", "known_error": "In our r²SCAN tests, work functions were 0.2 eV too low on average and up to 0.7 (37 faces of 16 crystals), and five elements' mean surface energies within 21% of measurement; compounds' are untested."}, "notes": ["The surface stress is rough: in our test on one face of a metal, it went from 0.8 to 1.9 N/m with the mesh and the thickness.", "The slab is bare and stoichiometric. A learned potential (PET-OMat) chose its cut and starting positions, from which r²SCAN relaxed it. A reconstruction may have been missed, and no other thickness was tried."], "structure": {"cell": {"a": 6.147, "b": 4.475, "c": 5.261}, "sites": [["Zr", "4c", 0.1764, 0.25, 0.1409], ["Rh", "4c", 0.0467, 0.25, 0.67]], "relaxed_in": "r²SCAN", "starting_structure": "a calculated one from the Materials Project", "slab": {"atoms": 40, "thickness_A": 12.7, "surface_cell": {"a": 5.26, "b": 10.86, "gamma": 90.0}}}, "values": {"surface_energy_J_per_m2": 1.73, "work_function_eV": 4.02, "tensile_surface_stress_averaged_over_directions_N_per_m": 2.1, "outer_atoms_move_out_from_slab_middle_A": {"Rh": -0.26}}, "ground_state": {"method": "r²SCAN", "program": "dft", "energy_above_hull_meV_per_atom": 0, "magnetic_order": "none"}, "notes_on_the_results": {"notes": ["The cut breaks 21.0 Zr–Rh (2.80 to 2.82 Å), 17.5 Zr–Zr (3.28 to 3.57 Å) and 10.5 Rh–Rh (2.92 to 3.19 Å) bonds per nm², for the two new faces together."]}, "run_times": {"this_property": ["The learned potential PET-OMat, first guess at the structure, which DFT may not use (8 atoms): 13 s on 4 vCPUs (AMD EPYC).", "The learned potential PET-OMat, screening and relaxations of candidate slabs, 3 runs (at most 112 atoms): from 31 s (1 face) to 1.9 min (13 faces) on 16 vCPUs (Intel Xeon), summing to 2.9 min.", "r²SCAN relaxation in a fixed cell, 3 runs (cell with vacuum): from 36 s (24 atoms, 63 k-points, 6 steps) to 53 s (40 atoms, 28 k-points, 5 steps) on 16 vCPUs (AMD EPYC), summing to 2.2 min.", "r²SCAN single point, 6 runs: from 12 s (8 atoms, 1,521 k-points) to 42 s (40 atoms, 55 k-points, cell with vacuum) on 16 vCPUs (AMD EPYC), summing to 2.7 min.", "Together these used 2.1 vCPU-hours.", "These runs were for 3 cuts of its faces together."]}}